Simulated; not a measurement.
{"formula": "Sr2CaSnSe4", "space_group": "P2/m", "property": "relaxed structure and formation energy", "method": {"name": "r²SCAN+rVV10", "program": "dft", "known_error": "On compounds with a large volume per atom in our tests, it missed measured formation enthalpies by 0.06 eV per atom and volumes by 1.7% on average. Its competing phases and elements may have used any of our builds. Put on one zero, their energies agreed within 0.13 meV per atom in nine of ten, but about one magnetic run in fifty ended in another state."}, "notes": ["A learned potential took the relaxation's first steps, and DFT finished it. No distortion of lower symmetry was looked for, except any that an order of spins or orbitals brings, so the crystal may be unstable against one.", "The values with spin–orbit coupling rest on a further run, with no atom moved. All the others leave it out.", "The hull is built from a list of measured and predicted phases of these elements, in the same method. Most of those were relaxed by a learned potential and then loosely by DFT, which in a few left the potential's cell as it was.", "A label such as Sr1 counts that element's sites, in the structure's order.", "The formation energy is relative to fcc Sr (ferromagnetic in r²SCAN+rVV10, unlike the real metal; the moments lower that metal by about 8 meV per Sr atom), fcc Ca, grey Sn and trigonal Se.", "Our list of phases has no other structure of this formula, so none was compared.", "The gap in r²SCAN+rVV10 is typically 20 to 30% too narrow, by our tests."], "structure": {"cell": {"a": 7.47, "b": 4.32, "c": 7.512, "beta": 109.41}, "sites": [["Sr", "1a", 0, 0, 0], ["Sr", "1f", 0, 0.5, 0.5], ["Ca", "1e", 0.5, 0.5, 0], ["Sn", "1g", 0.5, 0, 0.5], ["Se", "2m", 0.2611, 0, 0.7567], ["Se", "2n", 0.2586, 0.5, 0.2489]], "relaxed_in": "r²SCAN+rVV10", "before_relaxation": {"source": "a calculated one from the Alexandria database", "space_group": "P2/m", "cell": {"a": 7.547, "b": 4.359, "c": 7.588, "beta": 109.42}, "sites": [["Sr", "1a", 0, 0, 0], ["Sr", "1f", 0, 0.5, 0.5], ["Ca", "1e", 0.5, 0.5, 0], ["Sn", "1g", 0.5, 0, 0.5], ["Se", "2m", 0.2608, 0, 0.7567], ["Se", "2n", 0.2581, 0.5, 0.2482]]}}, "values": {"formation_energy_eV_per_atom": -1.855, "energy_above_hull_meV_per_atom": 43, "cohesive_energy_eV_per_atom": 4.4, "band_gap_eV": 2.0, "gap_is_direct": false, "least_direct_gap_eV": 2.1, "density_g_per_cm3": 4.72, "volume_Å3_per_atom": 28.58, "magnetic_order": "none", "formation_energy_with_spin_orbit_eV_per_atom": -1.85, "band_gap_with_spin_orbit_eV": 1.98, "least_direct_gap_with_spin_orbit_eV": 2.06, "dimensions_of_bonding": 3, "is_polar": false, "nearest_neighbours_Å": {"Ca–Se": 3.0, "Sn–Se": 3.03, "Sr–Se": 3.08}, "neighbours": {"Sr1": "6 Se at 3.08 Å [SrSe₆ octahedron]", "Sr2": "6 Se (4 at 3.11 and 2 at 3.12 Å) [SrSe₆ octahedron]", "Ca": "6 Se at 3.00 Å [CaSe₆ octahedron]", "Sn": "6 Se (2 at 3.03 and 4 at 3.04 Å) [SnSe₆ octahedron]", "Se1": "2 Ca at 3.00 Å, 1 Sn at 3.03 Å and 3 Sr (1 at 3.08 and 2 at 3.11 Å)", "Se2": "1 Ca at 3.00 Å, 2 Sn at 3.04 Å and 3 Sr (2 at 3.08 and 1 at 3.12 Å)"}, "lowest_mixture_of_other_formulas": [{"formula": "SrSe", "space_group": "Fm-3m", "share_of_atoms": 0.5, "formation_energy_eV_per_atom": -2.388, "structure_is_from": "the Materials Project"}, {"formula": "CaSe", "space_group": "Fm-3m", "share_of_atoms": 0.25, "formation_energy_eV_per_atom": -2.337, "structure_is_from": "the Materials Project"}, {"formula": "SnSe", "space_group": "Pnma", "share_of_atoms": 0.25, "formation_energy_eV_per_atom": -0.478, "structure_is_from": "the Materials Project"}], "energy_above_that_mixture_meV_per_atom": 43}, "notes_on_the_results": {"notes": ["Through its 6 Se, Sr1 shares edges with 6 Sr, 4 Ca and 2 Sn, and corners with 6 Sn. Through its 6 Se, Sr2 shares edges with 6 Sr, 2 Ca and 4 Sn, and corners with 6 Ca. Through its 6 Se, Ca shares edges with 6 Sr, 2 Ca and 4 Sn, and corners with 6 Sr. Through its 6 Se, Sn shares edges with 6 Sr, 4 Ca and 2 Sn, and corners with 6 Sr.", "No moments survive from a start with parallel spins.", "The band gap is indirect, from the zone-boundary point k = (0, 0, 0.5) to Γ. The least direct gap lies at the zone-boundary point k = (0, 0, 0.5). Here k is in the reciprocal axes of the conventional cell."]}, "run_times": {"relaxation_and_ground_state": ["The learned potential PET-MAD, first guess at the structure, which DFT may not use (8 atoms): 13 s on 4 vCPUs (AMD EPYC).", "r²SCAN+rVV10 single point, 3 runs (8 atoms): from 9 s (32 k-points) to 21 s (48 k-points, spin-polarised) on 4 vCPUs (AMD EPYC), summing to 49 s.", "r²SCAN+rVV10 relaxation (8 atoms, 48 k-points, 4 steps): 7 s on 16 vCPUs (AMD EPYC).", "r²SCAN+rVV10 single point with band energies (8 atoms, 48 k-points, bands at 109 k-points): 9 s on 16 vCPUs (AMD EPYC).", "r²SCAN+rVV10 single point with band energies, 2 runs (8 atoms, 48 k-points): 14 s (bands at 42 k-points) and 14 s (bands at 10 k-points) on 4 vCPUs (AMD EPYC).", "r²SCAN+rVV10+SOC single point with band energies (8 atoms, 32 k-points, bands at 10 k-points): 7 s on 16 vCPUs (AMD EPYC).", "Together these used 12 vCPU-minutes."]}}